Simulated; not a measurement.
{"formula": "CsInP2Se7", "space_group": "C2", "property": "spin–orbit splittings at the band edges", "method": {"name": "r²SCAN with spin–orbit coupling", "program": "dft", "known_error": "In our tests on 11 semiconductors with no atom heavier than tellurium, r²SCAN's split-off energies were typically 5% under the measured ones (in Carrier and Wei, arXiv:cond-mat/0403409), while its gaps are usually too narrow, and its spin splittings have had only one test against measurement (Sakano et al., arXiv:1205.3005)."}, "notes": ["The bands, and so the gap, were made self-consistent with spin–orbit coupling, with no atom moved.", "Coordinates of k are in the reciprocal axes of the conventional cell.", "The remaining notes are on the crystal's structure and ground state.", "The gap in r²SCAN+rVV10 is typically 20 to 30% too narrow, by our tests."], "values": {"r²SCAN_gap_without_the_coupling_eV": 1.69, "r²SCAN_gap_with_the_coupling_eV": 1.66, "valence_top_at": "near k = (0.17, 0, −0.19)", "conduction_bottom_at": "near k = (0.19, 0, −0.24)", "valence_spin_splitting_meV": 25, "valence_spin_splitting_coefficient_α_eV_Å": 0.14, "conduction_spin_splitting_meV": 29}, "structure": {"cell": {"a": 9.321, "b": 10.39, "c": 6.832, "beta": 98.56}, "sites": [["Cs", "2a", 0, 0, 0], ["In", "2b", 0, 0.5994, 0.5], ["P", "4c", 0.196, 0.2531, 0.5887], ["Se", "2b", 0, 0.1186, 0.5], ["Se", "4c", 0.1338, 0.4187, 0.7537], ["Se", "4c", 0.1639, 0.6334, 0.199], ["Se", "4c", 0.1991, 0.7835, 0.6723]], "relaxed_in": "r²SCAN+rVV10", "starting_structure": "a calculated one from the Open Quantum Materials Database"}, "ground_state": {"method": "r²SCAN+rVV10", "program": "dft", "energy_above_hull_meV_per_atom": 25, "magnetic_order": "none"}, "notes_on_the_results": {"notes": ["Without the coupling, neither edge is a threefold level that lies clear of the other bands, so no split-off energy is given.", "Spins at the valence edge: the band's two branches lie 25 meV apart. The edge lies 0.193 Å⁻¹ from Γ, where time reversal makes them meet, and 12 meV higher than the band there. Near Γ they part by 2αk, with a linear coefficient α of 0.14 eV Å roughly along [1 0 −3], 0.05 roughly along [1 0 1], and next to nothing at right angles to both. The spins point towards the point or away from it, in a radial pattern. Their component along any one axis makes up at most 88% of their squared length, with each direction of k weighted by its splitting squared. Rashba's pattern makes up 13% of the spins' squared length, with the same weights.", "Spins at the conduction edge: the band's two branches lie 29 meV apart, with their spins along [3 0 −2]. The edge is a valley away from the k-points at which time reversal makes them meet, so it has no linear coefficient. Of such points the band comes nearest to the edge at Γ, 82 meV higher, near which its branches part by 2αk, with α of 0.28 eV Å along [2 0 3] and next to nothing across it."]}, "run_times": {"this_property": ["r²SCAN single point, 2 runs (11 atoms): 12 s (120 k-points) and 14 s (36 k-points) on 4 vCPUs.", "r²SCAN single point with band energies (11 atoms, 36 k-points, bands at 76 k-points): 8 s on 16 vCPUs (AMD EPYC).", "r²SCAN single point with band energies, 3 runs (11 atoms, 36 k-points): from 9 s (bands at 10 k-points) to 15 s (bands at 35 k-points) on 4 vCPUs (AMD EPYC), summing to 38 s.", "r²SCAN+SOC single point with band energies (11 atoms, 36 k-points, with a search for the band edges over many further k-points): 96 s on 16 vCPUs (Intel Xeon).", "Together these used 32 vCPU-minutes."]}}